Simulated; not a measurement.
{"material": "amorphous SiO₂/largely crystalline HfO₂ with an oxide layer of 75% Zr and 25% Hg", "family": "dipole layers between amorphous silica and largely crystalline hafnia", "design": {"dopant": "Zr", "codopant": "Hg", "share": 25}, "added_cations_1e14_per_cm2": {"Hg": 1.81, "Zr": 5.44}, "method": "Learned potentials made this structure. NEP89 quenched the two films, and PET-MAD relaxed them, and then, with every mass set to 25 u, melted the middle of the stack at 5000 K, held it at 3200 K for 4.5 ps, cooled it to 1400 K in 9 ps and then to 100 K, and relaxed it. r²SCAN at 500 eV (PAW, Γ point, dipole correction) then relaxed it for up to 12 steps, towards 0.12 eV/Å. Atoms tagged 0 stayed where the potentials put them, and those tagged 2 moved as one body. The undoped stacks' and crystalline oxides' values were calculated beforehand in the DFT code, with the same PAW files. A threshold shift is the vacuum step of a blank, which is the same stack with a layer of HfO₂, less this stack's.", "check_against_measurements": "This method missed its check: for six elements, differences between mean shifts were 0.32 V off, where 0.25 was allowed and predicting no change gives 0.44. That supports a large change's direction, and not its size. The other quantities are unchecked. No measured shift was compared for Hg. No measured shift was compared for Zr.", "limits": "There is no silicon channel, gate metal or fixed charge, and the layer was put at the interface by hand. The potentials have no explicit long-range electrostatics. PET-MAD's energies favour large dipoles more than r²SCAN's do, so it probably exaggerates differences between layers. The slab's free faces can set its gap. The melt's height is fixed by an assumed volume for each oxide, which the added thickness mostly repeats.", "note": "This is one small glass. Its step scatters from glass to glass by 0.6 to 1.2 V, depending on the layer, so only the mean of many is a prediction. A state's shares are as the DFT code divides it among the atoms, and another division would give other shares.", "zero_of_the_shifts": "The blank only adds HfO₂ to HfO₂, which should shift nothing, yet its vacuum step lies 0.26 ± 0.05 V from that of the stack with no layer, for an unknown cause. So the zero of these shifts is unsure by about that much, and those from the blank were mostly more negative than the measured ones.", "threshold_shift_of_all_cells_V": {"mean": -0.465, "standard_error": 0.078, "cells": 104, "mean_from_the_stack_with_no_layer": -0.166}, "r2SCAN": {"vacuum_step_hafnia_less_silica_eV": 0.601, "slab_gap_eV": 2.195, "highest_filled_state_shares": {"Si": 0.0, "O": 0.95, "Hf": 0.04, "Hg": 0.0, "Zr": 0.0}, "lowest_empty_state_shares": {"Si": 0.02, "O": 0.47, "Hf": 0.01, "Hg": 0.46, "Zr": 0.04}, "threshold_shift_V": -0.997, "largest_force_left_eV_per_angstrom": 0.067, "dopants": {"Hg": {"effective_coordination_number": 2.82, "oxygen_bond_angstrom": 2.137, "share_of_its_oxygens_on_Si": 0.83, "share_of_its_oxygens_on_Hf": 0.17}, "Zr": {"effective_coordination_number": 4.9, "oxygen_bond_angstrom": 2.068, "share_of_its_oxygens_on_Si": 0.42, "share_of_its_oxygens_on_Hf": 0.58}}, "Si_O_Si_bridges": 41, "oxygens_on_one_Si": 14, "O_O_bonds": 0}, "structure_from_the_learned_potentials": {"cell_angstrom": [10.5, 10.5, 30.0], "elements": "Si O O Si Si Si Si O O Si Si O Si O O O O O O Si O O Si O O O O Si O Si O Si O O O O O O Si O O O Si O Si O Si Si O Si O Si Si O O Si O O O O O O O Si O Si O O O O O O O O O O Hf O O O O O O Hf Hf O Hf Hf Hf Hf O Hf O O Hf Hf Hf O O O O O O Hf Hf O O O O O O O Hf O O Hf O O O O O Hf O Hf O O O O O O O Hf O Hf O Hf Hf O O O Hf O Hf Hf O O Hg O Zr Zr O O O O O Zr Hg O O Zr O Zr O Zr O O", "tags": "1110011111001010100011011001101010001010101110000111001010011011011101011112112112111111121112112111212211211121221112212111221212211211211122111111111111111111111111", "positions_angstrom": [[10.248, 10.251, 13.848], [5.502, 1.684, 14.231], [4.489, 4.616, 10.602], [3.596, 3.694, 6.596], [5.059, 10.08, 8.416], [7.944, 3.462, 12.222], [4.112, 1.881, 13.459], [10.116, 10.287, 12.237], [9.908, 1.128, 14.568], [1.642, 6.941, 11.912], [6.963, 6.134, 8.183], [6.933, 4.547, 8.474], [0.604, 9.894, 11.017], [4.485, 0.013, 5.206], [8.319, 6.632, 14.515], [4.47, 0.942, 7.72], [1.914, 0.309, 10.962], [0.477, 1.61, 7.863], [4.698, 9.013, 7.268], [1.615, 8.083, 7.055], [0.337, 6.361, 12.742], [10.221, 5.782, 9.332], [4.222, 6.594, 6.549], [0.381, 4.097, 11.435], [8.116, 3.797, 10.647], [10.227, 4.294, 7.205], [6.672, 10.283, 8.582], [2.164, 0.348, 15.17], [6.65, 4.254, 12.832], [5.058, 1.201, 6.202], [9.056, 4.296, 13.165], [3.952, 9.093, 5.804], [10.168, 10.279, 9.726], [4.401, 7.62, 5.268], [2.312, 8.982, 5.846], [0.42, 6.954, 6.982], [1.947, 5.993, 10.626], [8.428, 6.353, 7.481], [4.399, 3.317, 9.637], [5.656, 6.439, 7.291], [1.219, 8.395, 11.334], [4.059, 3.789, 8.143], [3.451, 0.696, 10.735], [3.378, 2.17, 10.094], [7.268, 3.282, 9.373], [4.502, 2.638, 5.752], [7.608, 0.792, 7.684], [0.862, 3.185, 7.68], [8.03, 2.126, 8.555], [6.803, 7.658, 11.087], [5.698, 6.889, 12.021], [0.853, 4.905, 10.11], [9.959, 5.845, 7.721], [2.048, 3.235, 6.58], [8.211, 7.644, 11.993], [10.395, 0.1, 8.117], [6.943, 6.957, 9.614], [1.39, 3.783, 9.107], [3.802, 5.15, 5.948], [4.185, 10.076, 9.79], [1.311, 0.946, 16.421], [8.996, 0.065, 7.254], [4.213, 0.84, 12.166], [8.212, 7.929, 13.586], [0.916, 9.347, 7.856], [0.12, 4.722, 12.905], [5.866, 2.601, 9.811], [8.023, 1.906, 12.49], [6.688, 1.162, 6.367], [3.916, 3.43, 13.047], [2.917, 7.122, 7.464], [3.56, 7.285, 15.63], [3.496, 7.115, 21.116], [8.733, 2.511, 20.142], [8.848, 7.839, 17.552], [6.545, 0.187, 24.794], [7.924, 8.066, 19.371], [5.873, 10.116, 16.163], [8.475, 5.964, 23.154], [2.947, 4.946, 16.639], [4.225, 7.218, 18.473], [9.739, 3.923, 22.413], [6.038, 3.91, 20.3], [4.706, 2.813, 18.876], [4.824, 5.938, 16.758], [0.461, 6.59, 15.908], [1.77, 4.138, 18.341], [5.112, 5.97, 20.109], [10.378, 2.295, 21.308], [5.073, 5.764, 23.664], [9.332, 5.337, 19.438], [5.42, 2.28, 21.879], [6.335, 8.328, 20.747], [3.386, 9.355, 23.622], [5.376, 10.054, 20.122], [10.143, 5.876, 21.771], [7.412, 7.542, 22.448], [3.783, 2.263, 20.705], [3.646, 9.944, 21.024], [8.114, 5.143, 16.925], [6.458, 4.765, 24.638], [8.054, 2.916, 15.3], [0.178, 7.465, 22.918], [5.305, 9.806, 23.604], [2.279, 7.57, 19.453], [8.902, 7.449, 21.041], [7.219, 2.63, 22.705], [6.018, 6.031, 21.92], [5.114, 2.229, 17.039], [1.055, 3.637, 20.193], [1.797, 2.427, 22.539], [5.588, 5.292, 14.988], [2.55, 0.499, 22.367], [5.871, 7.834, 23.774], [1.233, 6.125, 18.535], [8.232, 0.903, 18.924], [6.927, 6.283, 19.256], [6.191, 0.219, 21.987], [4.431, 4.051, 22.641], [3.484, 4.648, 19.673], [3.319, 6.495, 24.166], [2.656, 3.924, 21.583], [7.812, 2.582, 17.768], [9.859, 6.012, 17.486], [8.354, 9.221, 23.066], [9.698, 0.755, 22.509], [2.156, 9.096, 18.139], [8.71, 2.351, 24.744], [5.529, 4.593, 18.037], [1.646, 5.59, 22.132], [4.266, 1.241, 23.191], [7.665, 4.249, 18.987], [8.296, 0.391, 16.649], [7.988, 0.88, 23.625], [0.807, 8.091, 20.544], [10.034, 9.247, 21.787], [8.112, 4.006, 23.839], [10.216, 1.132, 18.259], [1.176, 0.752, 20.505], [6.143, 1.438, 19.772], [2.269, 7.623, 22.922], [1.264, 9.554, 22.67], [1.732, 0.556, 18.558], [4.313, 9.057, 17.099], [1.085, 4.33, 14.11], [0.141, 3.887, 17.148], [4.799, 8.112, 13.999], [2.891, 6.625, 12.977], [6.51, 1.591, 15.952], [9.786, 1.999, 16.387], [4.206, 10.472, 18.482], [6.909, 9.618, 18.514], [9.266, 8.997, 14.304], [2.707, 2.35, 18.294], [3.374, 9.927, 15.634], [7.545, 4.82, 14.938], [7.171, 0.319, 11.691], [6.884, 8.758, 14.118], [8.951, 9.853, 20.076], [4.784, 5.086, 12.464], [2.758, 1.54, 14.271], [2.004, 5.897, 15.086], [1.259, 9.842, 14.243], [7.51, 8.965, 16.252], [5.993, 7.661, 16.673], [6.345, 9.182, 10.979]]}, "structure_after_r2SCAN": {"cell_angstrom": [10.5, 10.5, 30.0], "elements": "Si O O Si Si Si Si O O Si Si O Si O O O O O O Si O O Si O O O O Si O Si O Si O O O O O O Si O O O Si O Si O Si Si O Si O Si Si O O Si O O O O O O O Si O Si O O O O O O O O O O Hf O O O O O O Hf Hf O Hf Hf Hf Hf O Hf O O Hf Hf Hf O O O O O O Hf Hf O O O O O O O Hf O O Hf O O O O O Hf O Hf O O O O O O O Hf O Hf O Hf Hf O O O Hf O Hf Hf O O Hg O Zr Zr O O O O O Zr Hg O O Zr O Zr O Zr O O", "tags": "1110011111001010100011011001101010001010101110000111001010011011011101011112112112111111121112112111212211211121221112212111221212211211211122111111111111111111111111", "positions_angstrom": [[10.01, 10.11, 13.809], [5.277, 1.569, 14.229], [4.373, 4.501, 10.65], [3.596, 3.694, 6.596], [5.059, 10.08, 8.416], [7.788, 3.374, 12.224], [3.894, 1.767, 13.45], [9.954, 10.208, 12.193], [9.635, 0.968, 14.542], [1.486, 6.892, 11.949], [6.963, 6.134, 8.183], [6.933, 4.547, 8.474], [0.486, 9.836, 11.008], [4.485, 0.013, 5.206], [8.056, 6.488, 14.553], [4.47, 0.942, 7.72], [1.818, 0.22, 10.926], [0.477, 1.61, 7.863], [4.698, 9.013, 7.268], [1.615, 8.083, 7.055], [0.15, 6.278, 12.704], [10.196, 5.768, 9.33], [4.222, 6.594, 6.549], [0.246, 4.029, 11.4], [8.013, 3.764, 10.67], [10.227, 4.294, 7.205], [6.672, 10.283, 8.582], [1.914, 0.2, 15.148], [6.474, 4.127, 12.835], [5.058, 1.201, 6.202], [8.904, 4.181, 13.172], [3.952, 9.093, 5.804], [10.095, 10.251, 9.696], [4.401, 7.62, 5.268], [2.312, 8.982, 5.846], [0.42, 6.954, 6.982], [1.872, 5.93, 10.692], [8.428, 6.353, 7.481], [4.335, 3.254, 9.633], [5.656, 6.439, 7.291], [1.068, 8.328, 11.329], [4.059, 3.789, 8.143], [3.349, 0.628, 10.695], [3.303, 2.089, 10.024], [7.217, 3.264, 9.362], [4.502, 2.638, 5.752], [7.608, 0.792, 7.684], [0.862, 3.185, 7.68], [8.03, 2.126, 8.555], [6.638, 7.548, 11.091], [5.516, 6.74, 11.952], [0.793, 4.863, 10.125], [9.959, 5.845, 7.721], [2.048, 3.235, 6.58], [8.018, 7.495, 12.013], [10.395, 0.1, 8.117], [6.887, 6.933, 9.601], [1.39, 3.783, 9.107], [3.802, 5.15, 5.948], [4.128, 10.04, 9.751], [1.038, 0.785, 16.391], [8.996, 0.065, 7.254], [4.069, 0.764, 12.139], [7.97, 7.771, 13.602], [0.916, 9.347, 7.856], [-0.046, 4.636, 12.876], [5.816, 2.559, 9.764], [7.86, 1.813, 12.443], [6.688, 1.162, 6.367], [3.694, 3.317, 13.042], [2.917, 7.122, 7.464], [3.297, 7.132, 15.674], [3.154, 6.877, 21.109], [8.405, 2.267, 20.127], [8.536, 7.624, 17.563], [6.192, -0.048, 24.784], [7.575, 7.833, 19.365], [5.578, 9.921, 16.152], [8.122, 5.728, 23.144], [2.659, 4.783, 16.661], [3.906, 6.999, 18.467], [9.386, 3.688, 22.403], [5.698, 3.696, 20.272], [4.379, 2.567, 18.859], [4.546, 5.739, 16.781], [0.159, 6.4, 15.916], [1.447, 3.928, 18.344], [4.771, 5.741, 20.12], [10.037, 2.065, 21.317], [4.719, 5.528, 23.654], [8.991, 5.118, 19.41], [5.06, 2.063, 21.884], [5.993, 8.095, 20.733], [3.032, 9.12, 23.612], [5.04, 9.826, 20.13], [9.79, 5.642, 21.783], [7.058, 7.306, 22.438], [3.44, 2.039, 20.699], [3.303, 9.707, 21.008], [7.796, 4.947, 16.92], [6.104, 4.53, 24.628], [7.777, 2.747, 15.295], [-0.176, 7.229, 22.908], [4.952, 9.571, 23.594], [1.949, 7.367, 19.449], [8.553, 7.212, 21.029], [6.866, 2.395, 22.694], [5.671, 5.796, 21.912], [4.771, 1.984, 17.017], [0.71, 3.412, 20.178], [1.444, 2.192, 22.529], [5.314, 5.136, 14.957], [2.196, 0.263, 22.357], [5.517, 7.599, 23.764], [0.906, 5.918, 18.53], [7.913, 0.685, 18.922], [6.568, 6.059, 19.23], [5.837, -0.016, 21.977], [4.078, 3.815, 22.631], [3.15, 4.418, 19.654], [2.965, 6.26, 24.156], [2.302, 3.692, 21.572], [7.457, 2.353, 17.75], [9.547, 5.814, 17.487], [8.0, 8.986, 23.055], [9.344, 0.52, 22.499], [1.823, 8.891, 18.134], [8.356, 2.116, 24.734], [5.223, 4.33, 17.985], [1.292, 5.354, 22.122], [3.912, 1.006, 23.18], [7.321, 4.035, 18.952], [8.004, 0.183, 16.631], [7.634, 0.644, 23.615], [0.48, 7.856, 20.546], [9.68, 9.012, 21.791], [7.758, 3.771, 23.829], [9.9, 0.914, 18.235], [0.847, 0.539, 20.482], [5.805, 1.208, 19.765], [1.915, 7.387, 22.912], [0.91, 9.318, 22.66], [1.414, 0.348, 18.542], [4.016, 8.861, 17.095], [0.936, 4.238, 14.059], [-0.17, 3.673, 17.122], [4.553, 7.981, 14.043], [2.701, 6.605, 13.048], [6.222, 1.401, 15.976], [9.504, 1.796, 16.377], [3.874, 10.258, 18.484], [6.579, 9.39, 18.49], [9.03, 8.857, 14.234], [2.376, 2.143, 18.289], [3.096, 9.757, 15.632], [7.284, 4.646, 14.943], [7.001, 0.217, 11.69], [6.625, 8.59, 14.11], [8.608, 9.623, 20.064], [4.603, 4.978, 12.529], [2.536, 1.371, 14.232], [1.753, 5.774, 15.135], [1.016, 9.699, 14.213], [7.213, 8.77, 16.28], [5.71, 7.46, 16.677], [6.187, 9.075, 10.984]]}, "run_times": ["melt and quench of 2 cells with the learned potential PET-MAD, 64 runs (166 atoms): 2,075 to 6,027 s each on 4 vCPUs (AMD EPYC, Intel Xeon).", "r²SCAN relaxation, 120 runs (166 atoms): 161 to 1,134 s each on 16 vCPUs (AMD EPYC, Intel Xeon).", "HSE06 single point, 3 runs (166 atoms): 475 to 554 s each on 16 vCPUs (AMD EPYC)."]}